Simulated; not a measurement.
{"formula": "Mg2C", "space_group": "Fm-3m", "property": "relaxed structure and formation energy", "method": {"name": "r²SCAN", "program": "dft", "known_error": "On alloys and other crystals with few anions or none in our tests, it missed measured formation enthalpies by 0.05 eV per atom and volumes by 1.5% on average. Its competing phases and elements may have used any of our builds. Put on one zero, their energies agreed within 0.13 meV per atom in nine of ten, but about one magnetic run in fifty ended in another state."}, "notes": ["A learned potential took the relaxation's first steps, and DFT finished it. No distortion of lower symmetry was looked for, except any that an order of spins or orbitals brings, so the crystal may be unstable against one.", "The hull is built from a list of measured and predicted phases of these elements, in the same method. Most of those were relaxed by a learned potential and then loosely by DFT, which in a few left the potential's cell as it was.", "The formation energy is relative to hcp Mg and graphite.", "Our list of phases has no other structure of this formula, so none was compared.", "The gap in r²SCAN is typically 20 to 30% too narrow, by our tests."], "structure": {"cell": {"a": 5.422}, "sites": [["Mg", "8c", 0.25, 0.25, 0.25], ["C", "4a", 0, 0, 0]], "relaxed_in": "r²SCAN", "before_relaxation": {"source": "a calculated one from the Materials Cloud three-dimensional crystals database, as copied in the data set Massive Atomic Diversity", "space_group": "Fm-3m", "cell": {"a": 5.427}, "sites": [["Mg", "8c", 0.25, 0.25, 0.25], ["C", "4a", 0, 0, 0]]}}, "values": {"formation_energy_eV_per_atom": 0.161, "energy_above_hull_meV_per_atom": 161, "cohesive_energy_eV_per_atom": 3.52, "band_gap_eV": 1.11, "gap_is_direct": false, "least_direct_gap_eV": 1.96, "density_g_per_cm3": 2.53, "volume_Å3_per_atom": 13.28, "magnetic_order": "none", "dimensions_of_bonding": 3, "is_polar": false, "nearest_neighbours_Å": {"Mg–C": 2.35}, "neighbours": {"Mg": "4 C at 2.35 Å [MgC₄ tetrahedron]", "C": "8 Mg at 2.35 Å [CMg₈ cube]"}, "shortest_distances_of_other_pairs_Å": {"Mg–Mg": 2.71}, "lowest_mixture_of_other_formulas": [{"formula": "Mg", "share_of_atoms": 0.667}, {"formula": "C", "share_of_atoms": 0.333}], "energy_above_that_mixture_meV_per_atom": 161}, "measured": ["Measured: density 2.503 g/cm³ (cubic)."], "notes_on_the_results": {"notes": ["Through its 4 C, Mg shares edges with 6 Mg, and corners with 16 Mg (Mg–C–Mg 109 to 180°).", "The relaxed crystal is itself among the listed phases, one built by analogy with a form of Be₂C.", "No moments survive from a start with parallel spins.", "The band gap is indirect, from Γ to X. The least direct gap lies at Γ."]}, "run_times": {"relaxation_and_ground_state": ["r²SCAN single point, 2 runs (3 atoms): 3 s (1,024 k-points) and 6 s (6×6×6 k-mesh, spin-polarised) on 4 vCPUs (Intel Xeon).", "r²SCAN relaxation (3 atoms, 6×6×6 k-mesh, 5 steps): 4 s on 4 vCPUs (AMD EPYC 9R45).", "r²SCAN single point with band energies, 3 runs (3 atoms, 6×6×6 k-mesh): from 2 s (bands at 6 k-points) to 4 s (bands at 69 k-points) on 4 vCPUs, summing to 9 s.", "Together these used 88 vCPU-seconds."]}}